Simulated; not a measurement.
{"formula": "ZnIn2Se4", "space_group": "Fd-3m", "property": "refractive index and optical absorption", "method": {"name": "r²SCAN+rVV10 by independent particles, moved to HSE06's gap, without excitons, local fields, phonons or spin–orbit coupling", "program": "dft", "known_error": "In our tests on 54 crystals with direct gaps over 1.2 eV, it missed the refractive index measured below the gap by 3% on average, while Abbe numbers were about a quarter too high, and absorption near the edge was often only half the measured."}, "notes": ["The onsets share the error of HSE06's gap. In our tests on 150 semiconductors to which it gave 1 to 4 eV, HSE06 missed the measured gap by 0.3 eV on average, and was up to about 1 eV too narrow in ionic ones."], "caution": "Some of these results are doubtful; see the notes after them.", "values": {"refractive_index_at_long_wavelengths": 2.82, "electronic_permittivity": 7.94, "refractive_index_at_589_nm": 3.09, "abbe_number": null, "onset_of_direct_absorption_at_1_per_μm_eV": 1.59, "onset_above_band_gap_eV": 0.4, "onset_of_direct_absorption_at_10_per_μm_eV": 2.98, "direct_absorption_at_589_nm_per_μm": 4.8, "efficiency_of_an_ideal_solar_cell_0.5_μm_thick_by_direct_absorption_percent": 21.5}, "measured": ["Measured on ZnIn2Se4 (I-4): electronic permittivity 6.84 (film, nanostructure, transmittance and reflectance)."], "structure": {"origin_choice": 2, "cell": {"a": 11.119}, "sites": [["Zn", "8a", 0.125, 0.125, 0.125], ["In", "16d", 0.5, 0.5, 0.5], ["Se", "32e", 0.2539, 0.2539, 0.2539]], "relaxed_in": "r²SCAN+rVV10", "starting_structure": "a calculated one from the Alexandria database"}, "ground_state": {"method": "r²SCAN+rVV10", "program": "dft", "energy_above_hull_meV_per_atom": 27, "magnetic_order": "none"}, "notes_on_the_results": {"notes": ["Every transition is moved up by 0.39 eV, which makes the least direct gap 1.32 eV, as in HSE06. The band gap in HSE06 is 1.19 eV, and without phonons nothing is absorbed between the two.", "The transition across r²SCAN+rVV10's least direct gap, at Γ, is forbidden or nearly so: its Kane energy 2|p|²/m is under 0.01 eV. The first transition at that point whose mean Kane energy is 1 eV or more lies 0.25 eV higher.", "Up to 8 eV, the mean ε₂, smoothed by 0.1 eV, has peaks of 15 at 4.6 eV and 11 at 5.9 eV.", "Light of 589 nm lies above the direct gap, so the index there is the real part of a complex one, which we haven't tested and which can change fast with the wavelength. The index rises by 0.0682 from 656 to 486 nm, for an Abbe number of 30.6, which doesn't count, since the crystal absorbs at or near those wavelengths.", "Sunlight (AM1.5G) offers 40.5 mA/cm² above the band gap of 1.19 eV, of which a film 500 nm thick on a mirror, with no reflection at its front, absorbs 26.3 by direct transitions. With only the radiative loss of a perfect absorber with that gap, a film's efficiency would be 21.5%.", "Spin–orbit coupling, which is left out, narrows the band gap by 0.06 eV, and may move the onsets by as much.", "The remaining notes are on the crystal's structure and ground state.", "The crystal lies 27 meV per atom above another structure of this formula, a measured one (COD 1537376) in space group I-4.", "At its size, the gap in r²SCAN+rVV10 is typically 20 to 40% too narrow, by our tests, and can be under half the real one."]}, "run_times": {"this_property": ["HSE06 single point with band energies (14 atoms, 4×4×4 k-mesh, bands at 1 k-point): 22 s on 16 vCPUs (AMD EPYC).", "r²SCAN+rVV10 single point with independent-particle optics (14 atoms, 5×5×5 k-mesh, 165 bands, k·p interpolation between the k-points): 80 s on 4 vCPUs (Intel Xeon).", "r²SCAN+rVV10 single point with independent-particle optics (14 atoms, 5×5×5 k-mesh, 1 k-point for the optics, 22 empty bands): 43 s on 4 vCPUs (Intel Xeon).", "Together these used 14 vCPU-minutes."]}}